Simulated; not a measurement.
{"formula": "Ca2Ni3CuAs4", "space_group": "P-4m2", "property": "relaxed structure and formation energy", "method": {"name": "r²SCAN", "program": "dft", "known_error": "On compounds other than oxides and halides in our tests, it missed measured formation enthalpies by 0.06 eV per atom and volumes by 1.6% on average. Its competing phases and elements may have used any of our builds. Put on one zero, their energies agreed within 0.13 meV per atom in nine of ten, but about one magnetic run in fifty ended in another state."}, "notes": ["A learned potential took the relaxation's first steps, and DFT finished it. No distortion of lower symmetry was looked for, except any that an order of spins or orbitals brings, so the crystal may be unstable against one.", "The hull is built from a list of measured and predicted phases of these elements, in the same method. Most of those were relaxed by a learned potential and then loosely by DFT, which in a few left the potential's cell as it was.", "In our tests the cohesive energies of 22 transition metals missed by 0.4 eV per atom on average, and a compound carries its elements' errors in proportion.", "The states at the Fermi level are averaged over about 0.1 eV.", "A label such as Ni1 counts that element's sites, in the structure's order.", "Our list of phases has no other structure of this formula, so none was compared."], "values": {"formation_energy_eV_per_atom": -0.694, "energy_above_hull_meV_per_atom": 12, "cohesive_energy_eV_per_atom": 4.04, "band_gap_eV": 0.0, "states_at_fermi_level_per_eV_per_atom": 0.35, "unenhanced_sommerfeld_coefficient_mJ_per_K2_per_mol_of_atoms": 0.83, "density_g_per_cm3": 6.24, "volume_Å3_per_atom": 16.47, "magnetic_order": "none", "dimensions_of_bonding": 3, "is_polar": false, "nearest_neighbours_Å": {"Ni–As": 2.34, "Cu–As": 2.45, "Ca–As": 3.12}, "neighbours": {"Ca": "8 As (4 at 3.12 and 4 at 3.17 Å), 6 Ni at 3.18 Å and 2 Cu at 3.18 Å [1 more As at 3.73 Å]", "Ni1": "4 As at 2.45 Å, 4 Cu at 2.92 Å and 4 Ca at 3.18 Å [NiAs₄ tetrahedron, angles 107 to 115°]", "Ni2": "5 As (1 at 2.34 and 4 at 2.37 Å) [distorted NiAs₅ square pyramid]", "Cu": "4 As at 2.45 Å, 4 Ni at 2.92 Å and 4 Ca at 3.18 Å [CuAs₄ tetrahedron, angles 107 to 115°]", "As1 and As2": "4 Ni at 2.37 Å and 4 Ca at 3.17 Å", "As3": "3 Ni (1 at 2.34 and 2 at 2.45 Å), 2 Cu at 2.45 Å and 4 Ca at 3.12 Å"}, "shortest_distances_of_other_pairs_Å": {"Ni–Ni": 3.72}, "lowest_mixture_of_other_formulas": [{"formula": "CaNi2As2", "space_group": "I4/mmm", "share_of_atoms": 0.5, "formation_energy_eV_per_atom": -0.726, "structure_is_from": "the Materials Project"}, {"formula": "CaCuAs", "space_group": "P6_3/mmc", "share_of_atoms": 0.3, "formation_energy_eV_per_atom": -0.946, "structure_is_from": "the Materials Project"}, {"formula": "Ni11As8", "space_group": "P4_12_12", "share_of_atoms": 0.136, "formation_energy_eV_per_atom": -0.309, "structure_is_from": "the Materials Project"}, {"formula": "NiAs2", "space_group": "Pnnm", "share_of_atoms": 0.064, "formation_energy_eV_per_atom": -0.28, "structure_is_from": "the Materials Project"}], "energy_above_that_mixture_meV_per_atom": 12}, "structure": {"cell": {"a": 4.136, "c": 9.632}, "sites": [["Ca", "2g", 0, 0.5, 0.2503], ["Ni", "1a", 0, 0, 0], ["Ni", "2g", 0, 0.5, 0.6195], ["Cu", "1b", 0.5, 0.5, 0], ["As", "1c", 0.5, 0.5, 0.5], ["As", "1d", 0, 0, 0.5], ["As", "2g", 0, 0.5, 0.8628]], "relaxed_in": "r²SCAN", "before_relaxation": {"source": "a calculated one from the Alexandria database", "space_group": "P-4m2", "cell": {"a": 4.168, "c": 9.759}, "sites": [["Ca", "2g", 0, 0.5, 0.2487], ["Ni", "1a", 0, 0, 0], ["Ni", "2g", 0, 0.5, 0.6213], ["Cu", "1b", 0.5, 0.5, 0], ["As", "1c", 0.5, 0.5, 0.5], ["As", "1d", 0, 0, 0.5], ["As", "2g", 0, 0.5, 0.8628]]}}, "notes_on_the_results": {"notes": ["Through its 8 As, Ca shares faces with 4 Ca and 5 Ni, edges with 4 Ca, 2 Ni and 2 Cu, and corners with 4 Ca, 8 Ni and 4 Cu. Through its 4 As, Ni1 shares edges with 4 Ca and 4 Cu, and corners with 8 Ca and 8 Ni (Ni–As–Ni 115 to 123°). Through its 5 As, Ni2 shares faces with 5 Ca, edges with 4 Ni, and corners with 4 Ca, 6 Ni (Ni–As–Ni 122 to 123°) and 2 Cu. Through its 4 As, Cu shares edges with 4 Ca and 4 Ni, and corners with 8 Ca, 4 Ni and 4 Cu (Cu–As–Cu 115°).", "The formation energy is relative to fcc Ca, ferromagnetic fcc Ni, fcc Cu and black As (not its usual form).", "No lower state came from starting with parallel or opposed spins."]}, "run_times": {"relaxation_and_ground_state": ["The learned potential PET-OMat, first guess at the structure, which DFT may not use (10 atoms): 13 s on 4 vCPUs (AMD EPYC).", "r²SCAN single point, 10 runs: from 11 s (10 atoms, 196 k-points, light settings) to 55 s (20 atoms, 98 k-points, spin-polarised, light settings) on 4 vCPUs (AMD EPYC), summing to 3.8 min.", "r²SCAN single point (20 atoms, 128 k-points, spin-polarised, light settings): 23 s on 16 vCPUs (AMD EPYC).", "r²SCAN relaxation (10 atoms, 256 k-points, 5 steps): 9 s on 16 vCPUs (AMD EPYC).", "r²SCAN single point with band energies (10 atoms, 256 k-points, bands at 144 k-points): 14 s on 16 vCPUs (AMD EPYC).", "Together these used 28 vCPU-minutes."]}}